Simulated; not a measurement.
{"formula": "SrCa7Mn6Ti2O24", "space_group": "Amm2", "property": "electric field gradients and quadrupole couplings", "method": {"name": "r²SCAN+U (U = 1.7 eV on Mn and 1.4 eV on Ti)", "program": "dft", "known_error": "In our tests on 74 crystals, none a known magnet or with a U, 83 quadrupole couplings lay typically 10% from the measured ones, but small ones can be far off, and in four salts with nearly degenerate d orbitals Fe's Mössbauer splittings were mostly 1.6 to 3 times too large."}, "notes": ["The gradients are for atoms at rest. Vzz is the tensor's principal value of largest size. A coupling is the size of eQVzz/h, for the isotope's tabulated quadrupole moment Q (Stone, IAEA, INDC(NDS)-0833, 2021). A site's number counts its element's sites in the structure's order.", "The gradients are those of the magnetic state, whose order, uneven filling of the orbitals or slight distortion can give a site a gradient or an asymmetry that the structure's symmetry forbids. Where it makes a site's atoms differ, the largest is given. An NQR line leaves out the hyperfine field of that order, which would split it.", "The remaining notes are on the crystal's structure and ground state.", "In our tests on oxides, the gap in r²SCAN with a U missed measured ones by 0.5 eV on average, and was about as often too wide as too narrow.", "r²SCAN+U can choose the wrong magnetic order, or give one to a crystal that really has none."], "caution": "Some of these results are doubtful; see the notes after them.", "values": {"sites": {"Sr": {"Vzz_1e21_V_per_m2": -4.45, "asymmetry": 0.42, "isotope": "87Sr", "quadrupole_coupling_size_MHz": 32.8, "highest_NQR_line_MHz": 5.39}, "Ca1": {"Vzz_1e21_V_per_m2": 1.56, "asymmetry": 0.8, "isotope": "43Ca", "quadrupole_coupling_size_MHz": 1.54, "highest_NQR_line_MHz": 0.307}, "Ca2": {"Vzz_1e21_V_per_m2": 1.7, "asymmetry": 0.77, "isotope": "43Ca", "quadrupole_coupling_size_MHz": 1.68, "highest_NQR_line_MHz": 0.338}, "Ca3": {"Vzz_1e21_V_per_m2": -2.19, "asymmetry": 0.12, "isotope": "43Ca", "quadrupole_coupling_size_MHz": 2.16, "highest_NQR_line_MHz": 0.462}, "Ca4": {"Vzz_1e21_V_per_m2": -1.93, "asymmetry": 0.27, "isotope": "43Ca", "quadrupole_coupling_size_MHz": 1.9, "highest_NQR_line_MHz": 0.404}, "Ca5": {"Vzz_1e21_V_per_m2": -2.21, "asymmetry": 0.23, "isotope": "43Ca", "quadrupole_coupling_size_MHz": 2.18, "highest_NQR_line_MHz": 0.465}, "Mn1": {"Vzz_1e21_V_per_m2": -0.35, "asymmetry": 0.37, "Vzz_axis": "at 47° to its shortest bond (to O)", "isotope": "55Mn", "quadrupole_coupling_size_MHz": 2.78, "highest_NQR_line_MHz": 0.815}, "Mn2": {"Vzz_1e21_V_per_m2": -3.38, "asymmetry": 0.32, "Vzz_axis": "towards a neighbouring O", "isotope": "55Mn", "quadrupole_coupling_size_MHz": 27.0, "highest_NQR_line_MHz": 7.93}, "Ti": {"Vzz_1e21_V_per_m2": -3.22, "asymmetry": 0.1, "isotope": "49Ti", "quadrupole_coupling_size_MHz": 19.2, "highest_NQR_line_MHz": 4.11}, "O1": {"Vzz_1e21_V_per_m2": -1.23, "asymmetry": 0.79, "isotope": "17O", "quadrupole_coupling_size_MHz": 0.764, "highest_NQR_line_MHz": 0.209}, "O2": {"Vzz_1e21_V_per_m2": 11.6, "asymmetry": 0.14, "isotope": "17O", "quadrupole_coupling_size_MHz": 7.17, "highest_NQR_line_MHz": 2.14}, "O3": {"Vzz_1e21_V_per_m2": -1.29, "asymmetry": 0.92, "isotope": "17O", "quadrupole_coupling_size_MHz": 0.796, "highest_NQR_line_MHz": 0.213}, "O4": {"Vzz_1e21_V_per_m2": 11.1, "asymmetry": 0.01, "isotope": "17O", "quadrupole_coupling_size_MHz": 6.84, "highest_NQR_line_MHz": 2.05}, "O5": {"Vzz_1e21_V_per_m2": 11.0, "asymmetry": 0.07, "isotope": "17O", "quadrupole_coupling_size_MHz": 6.79, "highest_NQR_line_MHz": 2.04}, "O6": {"Vzz_1e21_V_per_m2": 11.0, "asymmetry": 0.03, "isotope": "17O", "quadrupole_coupling_size_MHz": 6.83, "highest_NQR_line_MHz": 2.05}, "O7": {"Vzz_1e21_V_per_m2": 11.3, "asymmetry": 0.09, "isotope": "17O", "quadrupole_coupling_size_MHz": 7.02, "highest_NQR_line_MHz": 2.1}, "O8": {"Vzz_1e21_V_per_m2": 6.92, "asymmetry": 0.1, "isotope": "17O", "quadrupole_coupling_size_MHz": 4.29, "highest_NQR_line_MHz": 1.28}, "O9": {"Vzz_1e21_V_per_m2": 7.05, "asymmetry": 0.01, "isotope": "17O", "quadrupole_coupling_size_MHz": 4.36, "highest_NQR_line_MHz": 1.31}, "O10": {"Vzz_1e21_V_per_m2": 11.5, "asymmetry": 0.11, "isotope": "17O", "quadrupole_coupling_size_MHz": 7.12, "highest_NQR_line_MHz": 2.13}}}, "structure": {"cell": {"a": 7.475, "b": 10.617, "c": 10.713}, "sites": [["Sr", "2a", 0, 0, -0.003], ["Ca", "2a", 0, 0, 0.5073], ["Ca", "2b", 0.5, 0, -0.0067], ["Ca", "2b", 0.5, 0, 0.4998], ["Ca", "4d", 0, 0.2448, 0.7447], ["Ca", "4e", 0.5, 0.2475, 0.7545], ["Mn", "4c", 0.2515, 0, 0.7483], ["Mn", "8f", 0.2514, 0.249, 0.5003], ["Ti", "4c", 0.2509, 0, 0.251], ["O", "2a", 0, 0, 0.289], ["O", "2a", 0, 0, 0.7734], ["O", "2b", 0.5, 0, 0.2108], ["O", "2b", 0.5, 0, 0.7155], ["O", "4d", 0, 0.2424, 0.4617], ["O", "4e", 0.5, 0.2426, 1.0386], ["O", "8f", 0.2859, 0.1244, 0.8744], ["O", "8f", 0.2112, 0.1305, 0.1265], ["O", "8f", 0.296, 0.1269, 0.3787], ["O", "8f", 0.2149, 0.124, 0.624]], "relaxed_in": "r²SCAN+U (U = 1.7 eV on Mn and 1.4 eV on Ti)", "starting_structure": "a calculated one from the Alexandria database"}, "ground_state": {"method": "r²SCAN+U", "program": "dft", "energy_above_hull_meV_per_atom": 23, "magnetic_order": "antiferromagnetic"}, "notes_on_the_results": {"notes": ["By Löwdin's projections, Mn1's d orbitals hold 4.98 electrons, and dxy + dx²−y² − (dxz + dyz)/2 − dz² is +0.01, with z along the axis of Vzz; Mn2's d orbitals hold 4.97 electrons, and dxy + dx²−y² − (dxz + dyz)/2 − dz² is −0.03, with z along the axis of Vzz. These counts move charge from anions to cations, so they compare only between sites with like neighbours, and to about 0.03 electron. A positive imbalance makes Vzz more positive, but uneven p orbitals, which aren't counted, often outweigh it.", "Where the asymmetry is near 1, Vzz's sign and axis say little.", "The remaining notes are on the crystal's structure and ground state.", "The crystal's relaxation moved far from the starting structure."]}, "run_times": {"this_property": ["r²SCAN+U single point with electric field gradients (40 atoms, 96 k-points, spin-polarised): 2.1 min on 16 vCPUs (AMD EPYC).", "r²SCAN+U single point (40 atoms, 96 k-points, spin-polarised): 88 s on 16 vCPUs (AMD EPYC).", "Together these used 58 vCPU-minutes."]}}